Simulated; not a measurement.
{"formula": "C8H6N2O", "space_group": "P2_1/c", "property": "electric field gradients and quadrupole couplings", "method": {"name": "r²SCAN+rVV10", "program": "dft", "known_error": "In our tests on 74 crystals, 83 quadrupole couplings of various elements lay typically 10% from the measured ones, and within 25% four times in five, though small ones can be far off."}, "notes": ["The gradients are for atoms at rest. Vzz is the tensor's principal value of largest size. A coupling is the size of eQVzz/h, for the isotope's tabulated quadrupole moment Q (Stone, IAEA, INDC(NDS)-0833, 2021). A site's number counts its element's sites in the structure's order.", "Our tests had no ²H, and no ¹⁴N in a molecule. Where water or a CH₃, NH₃ or NH₄ group turns, a measured coupling is an average, and can be far smaller.", "The remaining notes are on the crystal's structure and ground state.", "In a crystal of molecules, the gap in r²SCAN+rVV10 was typically 35 to 45% narrower than by G₀W₀ in our tests."], "caution": "Some of these results are doubtful; see the notes after them.", "values": {"sites": {"C1": {"Vzz_1e21_V_per_m2": 3.61, "asymmetry": 0.11}, "C2": {"Vzz_1e21_V_per_m2": 3.12, "asymmetry": 0.15}, "C3": {"Vzz_1e21_V_per_m2": 3.24, "asymmetry": 0.08}, "C4": {"Vzz_1e21_V_per_m2": 3.23, "asymmetry": 0.19}, "C5": {"Vzz_1e21_V_per_m2": 2.35, "asymmetry": 0.37}, "C6": {"Vzz_1e21_V_per_m2": 2.98, "asymmetry": 0.17}, "C7": {"Vzz_1e21_V_per_m2": 3.03, "asymmetry": 0.74}, "C8": {"Vzz_1e21_V_per_m2": 2.27, "asymmetry": 0.53}, "H1": {"Vzz_1e21_V_per_m2": 2.89, "asymmetry": 0.03, "isotope": "2H", "quadrupole_coupling_size_MHz": 0.2, "highest_NQR_line_MHz": 0.152}, "H2": {"Vzz_1e21_V_per_m2": 2.74, "asymmetry": 0.06, "isotope": "2H", "quadrupole_coupling_size_MHz": 0.189, "highest_NQR_line_MHz": 0.145}, "H3": {"Vzz_1e21_V_per_m2": 2.86, "asymmetry": 0.05, "isotope": "2H", "quadrupole_coupling_size_MHz": 0.197, "highest_NQR_line_MHz": 0.151}, "H4": {"Vzz_1e21_V_per_m2": 2.8, "asymmetry": 0.08, "isotope": "2H", "quadrupole_coupling_size_MHz": 0.194, "highest_NQR_line_MHz": 0.149}, "H5": {"Vzz_1e21_V_per_m2": 2.5, "asymmetry": 0.23, "isotope": "2H", "quadrupole_coupling_size_MHz": 0.173, "highest_NQR_line_MHz": 0.14}, "H6": {"Vzz_1e21_V_per_m2": 2.82, "asymmetry": 0.08, "isotope": "2H", "quadrupole_coupling_size_MHz": 0.195, "highest_NQR_line_MHz": 0.15}, "O": {"Vzz_1e21_V_per_m2": -13.0, "asymmetry": 0.62, "isotope": "17O", "quadrupole_coupling_size_MHz": 8.06, "highest_NQR_line_MHz": 2.27}, "N1": {"Vzz_1e21_V_per_m2": -11.0, "asymmetry": 0.28, "Vzz_axis": "at 42° to its shortest bond (to C)", "isotope": "14N", "quadrupole_coupling_size_MHz": 5.42, "highest_NQR_line_MHz": 4.45}, "N2": {"Vzz_1e21_V_per_m2": 6.39, "asymmetry": 0.91, "Vzz_axis": "towards a neighbouring N", "isotope": "14N", "quadrupole_coupling_size_MHz": 3.16, "highest_NQR_line_MHz": 3.09}}}, "structure": {"cell": {"a": 3.816, "b": 12.139, "c": 13.722, "beta": 88.42}, "sites": [["C", "4e", -0.0138, 0.1529, 0.4108], ["C", "4e", 0.0207, 0.5095, 0.2113], ["C", "4e", 0.071, 0.0457, 0.38], ["C", "4e", 0.1895, 0.7236, 0.1499], ["C", "4e", 0.1984, 0.5801, 0.2732], ["C", "4e", 0.2832, 0.6879, 0.2429], ["C", "4e", 0.3065, 0.5436, 0.3685], ["C", "4e", 0.4661, 0.7438, 0.8093], ["H", "4e", 0.044, 0.5725, 0.7631], ["H", "4e", 0.0649, 0.1812, 0.4819], ["H", "4e", 0.2142, -0.0085, 0.4275], ["H", "4e", 0.2542, 0.6934, 0.6267], ["H", "4e", 0.4324, 0.0972, 0.0107], ["H", "4e", 0.4584, 0.1607, 0.7114], ["O", "4e", 0.2576, 0.0512, 0.9007], ["N", "4e", 0.4418, 0.225, 0.1047], ["N", "4e", 0.475, 0.6211, 0.4223]], "relaxed_in": "r²SCAN+rVV10", "starting_structure": "a measured one from the Crystallography Open Database"}, "ground_state": {"method": "r²SCAN+rVV10", "program": "dft", "energy_above_hull_meV_per_atom": 232, "magnetic_order": "none"}, "notes_on_the_results": {"notes": ["By Löwdin's projections, N1's p orbital along the axis of Vzz holds 1.59 electrons, and the two across it 1.08 each on average; N2's p orbital along the axis of Vzz holds 1.07 electrons, and the two across it 1.42 each on average. These counts move charge from anions to cations, so they compare only between sites with like neighbours, and to about 0.03 electron. In our tests such counts followed large changes of a gradient, but not always those of about 10%.", "Where the asymmetry is near 1, Vzz's sign and axis say little.", "The remaining notes are on the crystal's structure and ground state.", "Its volume ends 7% smaller than in the measured structure from which it began. The calculation leaves out thermal and zero-point expansion."]}, "run_times": {"this_property": ["r²SCAN+rVV10 single point with electric field gradients (68 atoms, 56 k-points): 14 s on 16 vCPUs (AMD EPYC).", "r²SCAN+rVV10 single point (68 atoms, 56 k-points): 21 s on 16 vCPUs (AMD EPYC).", "Together these used 9.3 vCPU-minutes."]}}